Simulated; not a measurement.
{"stack_from_the_bottom_up": "WSi2(110) | about 7.5 C atoms per nm² | WSi2(110)", "subject": "The electrical resistance and the adhesion of a join that holds foreign atoms, such as an etch, a precursor or the air leaves, as at the floor of a via in a chip's wiring.", "series": ["Conductors on both sides of about 7.5 C atoms per nm² (what changes is the conductor)", "About 7.5 foreign atoms per nm² between two crystals of WSi2(110) (what changes is their element)"], "method": {"structure": "Plane-wave PAW r²SCAN in our DFT code, at 0 K, with a smooth cutoff centred on 450 eV and no spin–orbit coupling. The slab has 122 atoms and 71 Å², with vacuum beyond it and a dipole correction. Its crystals share one plane lattice, at which each bulk was relaxed along the normal. Each lead's outer planes keep that bulk's spacing, and the upper ones move as one block. The rest was relaxed with 12 k-points in the plane and 0.2 eV of Gaussian smearing, without spin.", "search": "The learned potentials PET-MAD-XS and PET-MAD proposed forms, in 2,520 relaxations and short anneals. Those varied each crystal's translation and twin, the foreign atoms' places, those of a compound's unlike atoms, and the number of each lead's atoms at its face (by whole formula units), which come from or go to its bulk. The first, independent searches ended 0.15, 0.65, 0.65 and 0.65 J/m² over PET-MAD's lowest, and others went on from their forms, so a lower one may well exist. r²SCAN relaxed 12 forms, and the lowest that kept both leads' crystals whole is given, whose start PET-MAD had put 0.02 J/m² over its own. The faces, their orientation and the repeat were chosen, and the foreign atoms were kept at the join and from forming a gas's molecules, so their loss wasn't tried.", "resistance": "Landauer transmission at zero bias between two semi-infinite perfect crystals, from plane-wave PAW DFT in our DFT code, in r²SCAN, PBEsol, LAK (the meta-GGA of Lebeda, Aschebrock and Kümmel) and PBEsol+SOC (with spin–orbit coupling), all on one structure. The junction's potential comes from a slab of 242 atoms, with about 15 Å or more of each crystal, k-points that span 38 Å or more, a Gaussian smearing of 0.1 eV and no search for lower electronic states. Each crystal's potential comes from a bulk run of its own. The plane waves fade out smoothly around 390 eV in r²SCAN, 390 eV in PBEsol, 570 eV in LAK and 390 eV in PBEsol+SOC. The conductance per area, G, is averaged over the electrons' energies at 300 K, with the atoms at rest, and is summed over 741 inequivalent k-points in r²SCAN, which the program refined. With G₁ and G₂ the perfect crystals' ballistic conductances, the specific resistance is 1/G − (1/G₁ + 1/G₂)/2, a formula that takes the arriving electrons' directions to be randomised. 1 fΩ m² is 10⁻¹⁵ Ω m².", "adhesion": "The work of separation is the least that was found for a cut at the join, with the foreign atoms free to take any place on either face, so a fast crack may need more. The leads' atoms only relax after each such move, though that can rebuild a face. None comes from or goes to the bulk on parting, so the faces keep any vacancies of the join. The potentials relaxed 688 partings, and r²SCAN their best 6. Those came from two independent searches, whose works differed by 0.04 J/m² (1.3%). They tried other places for the foreign atoms only in cuts that ran among them or within about a plane of the nearest, though then from any depth, and only relaxed the other cuts. Each half keeps the stack's plane lattice, and was shaken and relaxed by r²SCAN, with no other search for reconstructions. The energies are single points with 28 k-points and 0.15 eV of smearing, extrapolated to none, each with a search for lower electronic states, which tries other magnetic orders in r²SCAN only. PBEsol and RPBE use r²SCAN's structures, scaled evenly to their own mean volume of the two leads."}, "checks_and_errors": {"resistance": "This method missed its lab check. On sharp joins of 27 pairs of elemental metals, the main method differed from the resistances measured in cold, mostly sputtered multilayers by a factor of 1.8 on average, with 16 too high, and several off by over threefold. A magnet counted by a quarter of the sum of its two spins' resistances. Without the 4 pairs that mix most in those samples the mean factor was 1.6. Where two pairs' measurements differ by over 75%, it ordered them rightly 83% of the time. Through a layer of h-BN it was many orders of magnitude under the one measurement, whose transferred sheet may not have been in clean contact. We found no usable measurement for a conducting liner, a residue or a compound's join. As a second code, SIESTA with TBtrans repeated 88 of our smaller junctions in PBEsol, on the same structures and by the same formula. Of those, 53 had a liner or residue, and 81 were drawn at random. It gave no result on 2 more. It hadn't finished 2 more. Our DFT code's whole resistance differed from SIESTA's by a median 1.9%, and by at most 17%.", "adhesion": "Works of adhesion missed our lab check, on 12 similar pairs, nearly all with Cu. Clean cells at 0 K differed from the measurements, most of which were made hot, by 99% of their size on average (10 too high).", "our_tests_of_these_stacks": "In 12 stacks, longer leads with refined k-points moved the resistance by under 4%, but by 9% through graphene. In eight, denser k-points moved the work by under 1%. The structure is far less sure. Nearly tied forms have differed twofold in resistance. In ten such joins a repeat of 1.6 to 2 times the area, with nearly the same amount, changed the resistance by a median 11% and by up to 33%. It changed the work by a median 11% and by up to 43%, except that the weakest join's doubled. Those changes include any misses of the searches. In 12 drawn at random, a search of twice the effort from another seed ended over 0.01 J/m² lower twice and higher twice, by up to 0.09 J/m² (about 4% of a typical work). ", "limits": "A join with foreign atoms is in the lowest form that was found with the conductors' faces free to rearrange, and not as a process would leave it. Leads of one conductor are aligned or twinned, so their clean join has no ordinary grain boundary and little or no resistance, whereas two conductors' has its own. The repeat is too small for wide islands. Semilocal functionals can make an oxide or a halide conduct too well."}, "layers_in_r²SCAN": {"lower WSi2": {"crystal": "C11b", "surface_cells": 4, "principal_strains_in_the_plane_percent": [0.0, 0.0], "strain_along_the_normal_percent": 0.0}, "C": {"atoms": {"C": 5}, "atoms_per_nm2": 7.1, "range_of_their_heights_A": 1.41}, "upper WSi2": {"crystal": "C11b", "surface_cells": 4, "principal_strains_in_the_plane_percent": [0.0, 0.0], "strain_along_the_normal_percent": 0.0, "least_angle_between_its_closest_rows_and_those_of_the_crystal_below_deg": 0}, "the_conductor's_atoms_at_the_join_beyond_two_perfect_faces": -3}, "resistance": {"by_method": {"r²SCAN": {"specific_resistance_fOhm_m2": 6.69, "conductance_per_fOhm_m2": 0.06999, "perfect_crystal's_ballistic_conductance_per_fOhm_m2": 0.132, "percent_of_channels_reflected": 46.8, "program's_estimate_of_the_k_sum's_error_in_the_conductance_percent": 0.9}, "PBEsol": {"specific_resistance_fOhm_m2": 6.06, "conductance_per_fOhm_m2": 0.07499, "perfect_crystal's_ballistic_conductance_per_fOhm_m2": 0.137, "percent_of_channels_reflected": 45.4, "program's_estimate_of_the_k_sum's_error_in_the_conductance_percent": 1.0}, "LAK": {"specific_resistance_fOhm_m2": 7.27, "conductance_per_fOhm_m2": 0.06658, "perfect_crystal's_ballistic_conductance_per_fOhm_m2": 0.129, "percent_of_channels_reflected": 48.4, "program's_estimate_of_the_k_sum's_error_in_the_conductance_percent": 1.0}, "PBEsol+SOC": {"specific_resistance_fOhm_m2": 5.94, "conductance_per_fOhm_m2": 0.07414, "perfect_crystal's_ballistic_conductance_per_fOhm_m2": 0.132, "percent_of_channels_reflected": 44.0, "program's_estimate_of_the_k_sum's_error_in_the_conductance_percent": 0.9}}, "range_across_methods_as_percent_of_their_mean": 20.5, "what_it_adds_to_a_via_of_10_by_10_nm_in_r²SCAN_ohm": 66.9}, "adhesion": {"the weakest cut": {"work_of_separation_J_m2": {"r²SCAN": 3.38, "PBEsol": 3.77, "RPBE": 2.86}, "C_atoms_on_each_half": {"lower": 5, "upper": 0}, "outer_layers_of_each_relaxed_half_ending_at_its_face": {"lower": "8 Si + 4 W / 6 Si + 5 C + 3 W (over 1.0 Å)", "upper": "8 Si + 4 W / 8 Si + 4 W"}, "work_functions_of_the_parted_faces_in_r²SCAN_eV": {"lower half": 4.58, "upper half": 4.24}}}, "other_low_forms": [{"r²SCAN_energy_over_the_given_form_J_m2": 0.031, "r²SCAN_specific_resistance_fOhm_m2": 6.32, "doubts": ["Some of these results are doubtful; see the notes after them."], "notes_on_the_results": {"doubts": ["In r²SCAN: a crystal has few channels. "]}}, {"r²SCAN_energy_over_the_given_form_J_m2": 0.036, "r²SCAN_specific_resistance_fOhm_m2": 7.11, "doubts": ["Some of these results are doubtful; see the notes after them."], "notes_on_the_results": {"doubts": ["In r²SCAN: a crystal has few channels. "]}}], "with_copper_for_comparison": {"Cu(111) | about 7.5 C atoms per nm² | Cu(111)": {"specific_resistance_fOhm_m2": {"r²SCAN": 0.567, "PBEsol": 0.557, "LAK": 0.581}, "work_of_separation_J_m2": {"r²SCAN": 2.4, "PBEsol": 2.69, "RPBE": 1.56}}}, "bonds_and_charges_in_r²SCAN": {"C": {"its_atoms": {"C": {"atoms": 5, "mean_bader_charge_e": -1.13}}, "their_neighbours": {"C-C": {"shortest_A": 1.4, "within_1.82_A": {"for_each_atom": 1.6, "mean_A": 1.44}}, "C-Si": {"shortest_A": 1.84, "within_2.24_A": {"for_each_atom": 1.8, "mean_A": 2.0}}, "C-W": {"shortest_A": 2.29, "within_2.65_A": {"for_each_atom": 1.4, "mean_A": 2.37}}}, "the_leads'_atoms_within_its_range_of_heights": {"Si": {"atoms": 6, "mean_bader_charge_e": 0.27}, "W": {"atoms": 3, "mean_bader_charge_e": 0.26}}, "the_leads'_atoms_that_it_touches_beyond_that_range": {"Si": {"atoms": 5, "mean_bader_charge_e": 0.48}, "W": {"atoms": 3, "mean_bader_charge_e": 0.26}}}, "the leads' deeper relaxed planes": {"lower WSi2": {"Si": {"atoms": 13, "mean_bader_charge_e": -0.05}, "W": {"atoms": 6, "mean_bader_charge_e": 0.11}}, "upper WSi2": {"W": {"atoms": 8, "mean_bader_charge_e": 0.11}, "Si": {"atoms": 16, "mean_bader_charge_e": -0.05}}}, "net_bader_charge_e_per_nm2": {"C": -8.0}}, "notes": ["From the bottom up, the repeat's layers of atoms around the C are 8 Si + 4 W / 8 Si + 4 W / 6 Si + 3 C + 3 W (over 0.7 Å) / 2 C / 8 Si + 4 W / 8 Si + 4 W, with 2.3, 2.2, 0.8, 1.6 and 2.3 Å between their mean heights. Those foreign atoms have 4 bonds to each other. The plane there that the fewest bonds between the leads' atoms cross has 74% as many as in the lower crystal, counting a bond as fading from 2.69 to 3.0 Å.", "On parting, 1 Si of the leads moved by over 1 Å (up to 2.2), and the work includes whatever that rebuilding gains.", "In r²SCAN, PBEsol, LAK and PBEsol+SOC: a crystal has few channels. "], "structure": {"about": "The relaxed slab. Its first 24 atoms and its next 24 are perfect crystal, which the lower and the upper lead continue.", "cell_A": [[9.0292, 0.0, 0.0], [4.4599, 7.8509, 0.0], [0.0, 0.0, 36.0]], "atoms_A": [["Si", 2.258, 1.314, 8.771], ["Si", 9.003, 5.24, 8.771], ["Si", 6.773, 1.314, 8.771], ["Si", 4.488, 5.24, 8.771], ["Si", 9.001, 2.611, 8.771], ["Si", 6.716, 6.536, 8.771], ["Si", 4.486, 2.611, 8.771], ["Si", 11.231, 6.536, 8.771], ["W", 0.0, 0.0, 8.771], ["W", 6.745, 3.925, 8.771], ["W", 4.515, 0.0, 8.771], ["W", 2.23, 3.925, 8.771], ["Si", 7.861, 7.203, 6.5], ["Si", 10.145, 3.277, 6.5], ["Si", 12.375, 7.203, 6.5], ["Si", 5.631, 3.277, 6.5], ["Si", 1.114, 0.648, 6.5], ["Si", 7.858, 4.574, 6.5], ["Si", 5.629, 0.648, 6.5], ["Si", 3.344, 4.574, 6.5], ["W", 5.602, 5.888, 6.5], ["W", 7.887, 1.963, 6.5], ["W", 10.117, 5.888, 6.5], ["W", 3.372, 1.963, 6.5], ["W", 5.608, 6.041, 24.689], ["W", 7.893, 2.115, 24.689], ["W", 10.123, 6.041, 24.689], ["W", 3.379, 2.115, 24.689], ["Si", 5.637, 3.43, 24.689], ["Si", 12.381, 7.355, 24.689], ["Si", 10.151, 3.43, 24.689], ["Si", 7.867, 7.355, 24.689], ["Si", 3.35, 4.727, 24.689], ["Si", 5.635, 0.801, 24.689], ["Si", 7.865, 4.727, 24.689], ["Si", 1.12, 0.801, 24.689], ["W", 6.751, 4.078, 26.96], ["W", 9.035, 0.153, 26.96], ["W", 11.265, 4.078, 26.96], ["W", 4.521, 0.153, 26.96], ["Si", 6.779, 1.467, 26.96], ["Si", 4.495, 5.393, 26.96], ["Si", 2.265, 1.467, 26.96], ["Si", 9.009, 5.393, 26.96], ["Si", 4.492, 2.764, 26.96], ["Si", 11.237, 6.689, 26.96], ["Si", 9.007, 2.764, 26.96], ["Si", 6.722, 6.689, 26.96], ["Si", 5.46, 0.65, 15.578], ["Si", 10.13, 3.316, 15.522], ["Si", 1.235, 0.604, 15.614], ["Si", 5.673, 3.296, 15.562], ["Si", 12.292, 7.322, 15.645], ["Si", 3.315, 4.683, 15.559], ["W", 7.927, 2.074, 15.558], ["W", 10.095, 5.893, 15.571], ["W", 3.393, 2.148, 15.596], ["Si", 8.988, 5.251, 13.324], ["Si", 2.282, 1.272, 13.364], ["Si", 4.521, 5.179, 13.264], ["Si", 6.753, 1.316, 13.326], ["Si", 6.784, 6.552, 13.477], ["Si", 9.07, 2.557, 13.239], ["Si", 11.19, 6.567, 13.274], ["Si", 4.508, 2.617, 13.305], ["W", 6.841, 3.883, 13.326], ["W", 8.966, 0.026, 13.257], ["W", 2.255, 3.936, 13.274], ["W", 4.527, 0.019, 13.256], ["Si", 10.15, 3.28, 11.024], ["Si", 7.854, 7.201, 11.044], ["Si", 5.631, 3.277, 11.03], ["Si", 12.368, 7.203, 11.028], ["Si", 7.868, 4.581, 11.054], ["Si", 1.121, 0.643, 11.057], ["Si", 3.343, 4.583, 11.022], ["Si", 5.625, 0.65, 11.057], ["W", 7.879, 1.97, 11.02], ["W", 5.611, 5.885, 11.054], ["W", 3.369, 1.967, 11.032], ["W", 10.119, 5.886, 11.013], ["W", 6.744, 4.071, 17.821], ["W", 8.988, 0.17, 17.934], ["W", 11.264, 4.083, 17.849], ["W", 4.556, 0.162, 17.966], ["Si", 6.756, 1.47, 17.829], ["Si", 4.488, 5.405, 17.937], ["Si", 2.281, 1.438, 17.819], ["Si", 9.022, 5.393, 17.903], ["Si", 4.5, 2.752, 17.852], ["Si", 11.221, 6.687, 17.879], ["Si", 9.014, 2.727, 17.841], ["Si", 6.699, 6.837, 17.964], ["W", 7.893, 2.121, 20.145], ["W", 5.612, 6.04, 20.162], ["W", 3.373, 2.125, 20.152], ["W", 10.127, 6.023, 20.176], ["Si", 12.369, 7.349, 20.161], ["Si", 5.64, 3.43, 20.137], ["Si", 7.881, 7.355, 20.183], ["Si", 10.152, 3.425, 20.145], ["Si", 5.643, 0.806, 20.126], ["Si", 3.35, 4.721, 20.14], ["Si", 1.126, 0.813, 20.15], ["Si", 7.861, 4.729, 20.133], ["W", 9.035, 0.152, 22.421], ["W", 6.747, 4.078, 22.423], ["W", 4.524, 0.155, 22.428], ["W", 11.264, 4.076, 22.426], ["Si", 4.489, 5.389, 22.423], ["Si", 6.777, 1.468, 22.415], ["Si", 9.004, 5.387, 22.422], ["Si", 2.264, 1.467, 22.419], ["Si", 11.238, 6.69, 22.427], ["Si", 4.495, 2.765, 22.413], ["Si", 6.724, 6.691, 22.432], ["Si", 9.006, 2.766, 22.413], ["C", 6.78, 5.969, 16.347], ["C", 7.95, 5.21, 16.174], ["C", 4.599, 6.132, 14.941], ["C", 8.212, 4.351, 15.097], ["C", 6.009, 6.534, 15.246]]}, "run_times": ["r²SCAN relaxation of a bulk crystal, in our DFT code (3 atoms): 17 s on 16 vCPUs (AMD EPYC).", "r²SCAN relaxation of the bulk crystals on their common plane lattice, in our DFT code (3 atoms): 24 s on 16 vCPUs (Intel Xeon 6975P-C).", "search for the stack's forms with the learned potentials PET-MAD-XS and PET-MAD, 10 runs (122 to 125 atoms): 1,437 to 4,170 s each on 16 vCPUs (AMD EPYC).", "r²SCAN relaxation of the stack, in our DFT code, 12 runs (122 atoms): 284 to 939 s each on 16 vCPUs (AMD EPYC, AMD EPYC 9755, Intel Xeon, Intel Xeon 6975P-C, Intel Xeon Platinum 8488C).", "r²SCAN single point of a strained bulk crystal, in our DFT code (3 atoms): 39 s on 16 vCPUs (AMD EPYC 9755).", "r²SCAN single point, in our DFT code, 2 runs (122 atoms): 47 to 80 s each on one H100.", "r²SCAN single point, in our DFT code (122 atoms): 3,376 s on 32 vCPUs (Intel Xeon).", "search for the weakest cut with the learned potentials PET-MAD-XS and PET-MAD, 2 runs (122 atoms): 451 to 470 s each on 16 vCPUs (AMD EPYC).", "r²SCAN relaxation of one of the parted halves, in our DFT code, 12 runs (48 to 74 atoms): 35 to 251 s each on 16 vCPUs (AMD EPYC, Intel Xeon).", "r²SCAN single point, in our DFT code, 2 runs (60 to 62 atoms): 324 to 539 s each on 16 vCPUs (AMD EPYC, Intel Xeon).", "PBEsol relaxation of a bulk crystal, in our DFT code (3 atoms): 21 s on 16 vCPUs (AMD EPYC).", "PBEsol single point, in our DFT code, 2 runs (60 to 62 atoms): 248 to 270 s each on 16 vCPUs (AMD EPYC, Intel Xeon).", "RPBE relaxation of a bulk crystal, in our DFT code (3 atoms): 21 s on 16 vCPUs (AMD EPYC).", "RPBE single point, in our DFT code, 2 runs (60 to 62 atoms): 398 to 511 s each on 16 vCPUs (Intel Xeon).", "PBEsol single point, in our DFT code (122 atoms): 311 s on 32 vCPUs (Intel Xeon).", "RPBE single point, in our DFT code (122 atoms): 1,380 s on 32 vCPUs (Intel Xeon).", "r²SCAN transmission in our DFT code, 2 runs (242 atoms): 72 to 309 s each on one H100.", "r²SCAN transmission in our DFT code, 4 runs (242 atoms): 1,379 to 9,602 s each on 32 vCPUs (AMD EPYC 9755, Intel Xeon).", "PBEsol transmission in our DFT code (242 atoms): 77 s on one H100.", "PBEsol transmission in our DFT code (242 atoms): 4,073 s on 32 vCPUs (AMD EPYC).", "LAK transmission in our DFT code, 2 runs (242 atoms): 1,457 to 10,138 s each on 32 vCPUs (Intel Xeon).", "PBEsol+SOC transmission in our DFT code, 2 runs (242 atoms): 355 to 2,301 s each on one H100."]}